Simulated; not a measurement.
{"series": "On fluorinated bixbyite Y₂O₃(111), with 3.1 F per nm², one Y atom takes one NMe₂ after another", "what_changes": "their number", "about": "These values are gathered from the members' own records, and the series may have further members that aren't given here. A pair of members is compared in the methods that have both. The methods disagree on it if two put it in opposite orders, each by more than any stated margin, and it's otherwise too close to tell if one is within that margin. Signs are counted likewise. A percentage is null where the mean size is within the margin. Agreement between methods doesn't show that they're right.", "quantities": [{"quantity": "the energy to take up the last ligand from its acid, in eV", "methods_and_checks": ["A model of a step in thermal atomic layer etching. Materials and reagents are varied systematically, so this pair needn't be a known or workable etch. Each value is the energy of its equation's right side less the left, so a large positive one is a very unfavourable step. What isn't in square brackets is a gas. Each gas is the one written molecule, though some would condense or form dimers, as those of Al and Ga do strongly. Plane-wave PAW DFT, with no zero-point terms. Learned potentials proposed the structures, r²SCAN+rVV10 converged them, and any other method is a single point on those. RPBE has no dispersion term, so can put a state that dispersion binds, as it does a large adsorbed molecule, far too high. This sort missed our check against the temperatures at which chlorosilanes and TiCl₄ begin to etch fluoride powders, which tests only an order. Over 17 cases, the energy of an atom's whole removal from one flat face in r²SCAN+rVV10 put 28 of 38 like pairs (74%) in the measured order, where the mark was 75% and chance gives 50%. Those cases rest on seven slabs, and no other ligand or sort of surface was tested. With two or more ligands on the atom, one search alone can miss a far lower form. "], "members": [{"member": "1", "note": "[surface] + HNMe₂ → [Y with 1 NMe₂] + HF. NMe₂ is dimethylamide.", "r²SCAN+rVV10": 2.02, "HSE06-D3(BJ)": 1.88, "rev-vdW-DF2": 2.01, "RPBE": 2.6, "ωB97M-V": 1.99}, {"member": "2", "note": "[Y with 1 NMe₂] + HNMe₂ → [Y with 2 NMe₂] + HF. NMe₂ is dimethylamide. By a learned potential, the surface with 2 NMe₂ on its Y atom and 2 F fewer is metastable by about 1.0 eV.", "r²SCAN+rVV10": 2.12, "HSE06-D3(BJ)": 1.95, "rev-vdW-DF2": 2.09, "RPBE": 2.78, "ωB97M-V": 2.09}, {"member": "3", "note": "[Y with 2 NMe₂] + HNMe₂ → [Y with 3 NMe₂] + HF. NMe₂ is dimethylamide. By a learned potential, the surface with 3 NMe₂ on its Y atom and 3 F fewer is metastable by about 1.3 eV.", "r²SCAN+rVV10": 2.33, "HSE06-D3(BJ)": 2.26, "rev-vdW-DF2": 2.32, "RPBE": 3.11, "ωB97M-V": 2.27}], "agreement": {"margin": 0.03, "all methods but RPBE": {"on_each_member's_sign": {"agree": 3, "disagree": 0}, "on_each_pair's_order": {"agree": 3, "disagree": 0}}, "all methods": {"on_each_member's_sign": {"agree": 3, "disagree": 0}, "on_each_pair's_order": {"agree": 3, "disagree": 0}}, "HSE06-D3(BJ) against r²SCAN+rVV10": {"on_each_member's_sign": {"agree": 3, "disagree": 0}, "on_each_pair's_order": {"agree": 3, "disagree": 0}, "mean_difference": -0.127, "mean_absolute_difference_as_percent_of_the_mean_size": 5.9, "mean_absolute_difference_in_changes_between_members_as_percent_of_their_mean_size": 32.3}, "rev-vdW-DF2 against r²SCAN+rVV10": {"on_each_member's_sign": {"agree": 3, "disagree": 0}, "on_each_pair's_order": {"agree": 3, "disagree": 0}, "mean_difference": -0.0167, "mean_absolute_difference_as_percent_of_the_mean_size": 0.8, "mean_absolute_difference_in_changes_between_members_as_percent_of_their_mean_size": 6.5}, "ωB97M-V against r²SCAN+rVV10": {"on_each_member's_sign": {"agree": 3, "disagree": 0}, "on_each_pair's_order": {"agree": 3, "disagree": 0}, "mean_difference": -0.04, "mean_absolute_difference_as_percent_of_the_mean_size": 1.9, "mean_absolute_difference_in_changes_between_members_as_percent_of_their_mean_size": 9.7}, "RPBE against r²SCAN+rVV10": {"on_each_member's_sign": {"agree": 3, "disagree": 0}, "on_each_pair's_order": {"agree": 3, "disagree": 0}, "mean_difference": 0.673, "mean_absolute_difference_as_percent_of_the_mean_size": 31.2, "mean_absolute_difference_in_changes_between_members_as_percent_of_their_mean_size": 64.5}}}, {"quantity": "the energy for the atom to leave with its ligands, in eV", "methods_and_checks": ["A model of a step in thermal atomic layer etching. Materials and reagents are varied systematically, so this pair needn't be a known or workable etch. Each value is the energy of its equation's right side less the left, so a large positive one is a very unfavourable step. What isn't in square brackets is a gas. Each gas is the one written molecule, though some would condense or form dimers, as those of Al and Ga do strongly. Plane-wave PAW DFT, with no zero-point terms. Learned potentials proposed the structures, r²SCAN+rVV10 converged them, and any other method is a single point on those. RPBE has no dispersion term, so can put a state that dispersion binds, as it does a large adsorbed molecule, far too high. This sort missed our check against the temperatures at which chlorosilanes and TiCl₄ begin to etch fluoride powders, which tests only an order. Over 17 cases, the energy of an atom's whole removal from one flat face in r²SCAN+rVV10 put 28 of 38 like pairs (74%) in the measured order, where the mark was 75% and chance gives 50%. Those cases rest on seven slabs, and no other ligand or sort of surface was tested. With two or more ligands on the atom, one search alone can miss a far lower form. "], "members": [{"member": "1", "note": "[Y with 1 NMe₂] → [vacancy] + YF₂(NMe₂).", "r²SCAN+rVV10": 7.93, "HSE06-D3(BJ)": 7.75, "rev-vdW-DF2": 6.99, "RPBE": 4.64, "ωB97M-V": 8.27}, {"member": "2", "note": "[Y with 2 NMe₂] → [vacancy] + YF(NMe₂)₂. By a learned potential, the surface with 2 NMe₂ on its Y atom and 2 F fewer is metastable by about 1.0 eV.", "r²SCAN+rVV10": 7.28, "HSE06-D3(BJ)": 7.2, "rev-vdW-DF2": 6.32, "RPBE": 3.37, "ωB97M-V": 7.67}, {"member": "3", "note": "[Y with 3 NMe₂] → [vacancy] + Y(NMe₂)₃. By a learned potential, the surface with 3 NMe₂ on its Y atom and 3 F fewer is metastable by about 1.3 eV.", "r²SCAN+rVV10": 6.46, "HSE06-D3(BJ)": 6.4, "rev-vdW-DF2": 5.49, "RPBE": 1.94, "ωB97M-V": 6.93}], "agreement": {"margin": 0.03, "all methods but RPBE": {"on_each_member's_sign": {"agree": 3, "disagree": 0}, "on_each_pair's_order": {"agree": 3, "disagree": 0}}, "all methods": {"on_each_member's_sign": {"agree": 3, "disagree": 0}, "on_each_pair's_order": {"agree": 3, "disagree": 0}}, "HSE06-D3(BJ) against r²SCAN+rVV10": {"on_each_member's_sign": {"agree": 3, "disagree": 0}, "on_each_pair's_order": {"agree": 3, "disagree": 0}, "mean_difference": -0.107, "mean_absolute_difference_as_percent_of_the_mean_size": 1.5, "mean_absolute_difference_in_changes_between_members_as_percent_of_their_mean_size": 8.2}, "rev-vdW-DF2 against r²SCAN+rVV10": {"on_each_member's_sign": {"agree": 3, "disagree": 0}, "on_each_pair's_order": {"agree": 3, "disagree": 0}, "mean_difference": -0.957, "mean_absolute_difference_as_percent_of_the_mean_size": 13.2, "mean_absolute_difference_in_changes_between_members_as_percent_of_their_mean_size": 2.0}, "ωB97M-V against r²SCAN+rVV10": {"on_each_member's_sign": {"agree": 3, "disagree": 0}, "on_each_pair's_order": {"agree": 3, "disagree": 0}, "mean_difference": 0.4, "mean_absolute_difference_as_percent_of_the_mean_size": 5.5, "mean_absolute_difference_in_changes_between_members_as_percent_of_their_mean_size": 8.8}, "RPBE against r²SCAN+rVV10": {"on_each_member's_sign": {"agree": 3, "disagree": 0}, "on_each_pair's_order": {"agree": 3, "disagree": 0}, "mean_difference": -3.91, "mean_absolute_difference_as_percent_of_the_mean_size": 54.1, "mean_absolute_difference_in_changes_between_members_as_percent_of_their_mean_size": 83.7}}}, {"quantity": "the energy of the whole removal from this site, in eV", "methods_and_checks": ["A model of a step in thermal atomic layer etching. Materials and reagents are varied systematically, so this pair needn't be a known or workable etch. Each value is the energy of its equation's right side less the left, so a large positive one is a very unfavourable step. What isn't in square brackets is a gas. Each gas is the one written molecule, though some would condense or form dimers, as those of Al and Ga do strongly. Plane-wave PAW DFT, with no zero-point terms. Learned potentials proposed the structures, r²SCAN+rVV10 converged them, and any other method is a single point on those. RPBE has no dispersion term, so can put a state that dispersion binds, as it does a large adsorbed molecule, far too high. This sort missed our check against the temperatures at which chlorosilanes and TiCl₄ begin to etch fluoride powders, which tests only an order. Over 17 cases, the energy of an atom's whole removal from one flat face in r²SCAN+rVV10 put 28 of 38 like pairs (74%) in the measured order, where the mark was 75% and chance gives 50%. Those cases rest on seven slabs, and no other ligand or sort of surface was tested. With two or more ligands on the atom, one search alone can miss a far lower form. "], "members": [{"member": "1", "note": "[surface] + HNMe₂ → [vacancy] + YF₂(NMe₂) + HF.", "r²SCAN+rVV10": 9.95, "HSE06-D3(BJ)": 9.63, "rev-vdW-DF2": 9.0, "RPBE": 7.24, "ωB97M-V": 10.25}, {"member": "2", "note": "[surface] + 2 HNMe₂ → [vacancy] + YF(NMe₂)₂ + 2 HF.", "r²SCAN+rVV10": 11.42, "HSE06-D3(BJ)": 11.03, "rev-vdW-DF2": 10.42, "RPBE": 8.74, "ωB97M-V": 11.74}, {"member": "3", "note": "[surface] + 3 HNMe₂ → [vacancy] + Y(NMe₂)₃ + 3 HF.", "r²SCAN+rVV10": 12.93, "HSE06-D3(BJ)": 12.5, "rev-vdW-DF2": 11.91, "RPBE": 10.42, "ωB97M-V": 13.27}], "agreement": {"margin": 0.03, "all methods but RPBE": {"on_each_member's_sign": {"agree": 3, "disagree": 0}, "on_each_pair's_order": {"agree": 3, "disagree": 0}}, "all methods": {"on_each_member's_sign": {"agree": 3, "disagree": 0}, "on_each_pair's_order": {"agree": 3, "disagree": 0}}, "HSE06-D3(BJ) against r²SCAN+rVV10": {"on_each_member's_sign": {"agree": 3, "disagree": 0}, "on_each_pair's_order": {"agree": 3, "disagree": 0}, "mean_difference": -0.38, "mean_absolute_difference_as_percent_of_the_mean_size": 3.3, "mean_absolute_difference_in_changes_between_members_as_percent_of_their_mean_size": 3.7}, "rev-vdW-DF2 against r²SCAN+rVV10": {"on_each_member's_sign": {"agree": 3, "disagree": 0}, "on_each_pair's_order": {"agree": 3, "disagree": 0}, "mean_difference": -0.99, "mean_absolute_difference_as_percent_of_the_mean_size": 8.7, "mean_absolute_difference_in_changes_between_members_as_percent_of_their_mean_size": 2.3}, "ωB97M-V against r²SCAN+rVV10": {"on_each_member's_sign": {"agree": 3, "disagree": 0}, "on_each_pair's_order": {"agree": 3, "disagree": 0}, "mean_difference": 0.32, "mean_absolute_difference_as_percent_of_the_mean_size": 2.8, "mean_absolute_difference_in_changes_between_members_as_percent_of_their_mean_size": 1.3}, "RPBE against r²SCAN+rVV10": {"on_each_member's_sign": {"agree": 3, "disagree": 0}, "on_each_pair's_order": {"agree": 3, "disagree": 0}, "mean_difference": -2.63, "mean_absolute_difference_as_percent_of_the_mean_size": 23.0, "mean_absolute_difference_in_changes_between_members_as_percent_of_their_mean_size": 6.7}}}, {"quantity": "the energy to take up the last ligand from another reagent, in eV", "methods_and_checks": ["A model of a step in thermal atomic layer etching. Materials and reagents are varied systematically, so this pair needn't be a known or workable etch. Each value is the energy of its equation's right side less the left, so a large positive one is a very unfavourable step. What isn't in square brackets is a gas. Each gas is the one written molecule, though some would condense or form dimers, as those of Al and Ga do strongly. Plane-wave PAW DFT, with no zero-point terms. Learned potentials proposed the structures, r²SCAN+rVV10 converged them, and any other method is a single point on those. RPBE has no dispersion term, so can put a state that dispersion binds, as it does a large adsorbed molecule, far too high. This sort missed our check against the temperatures at which chlorosilanes and TiCl₄ begin to etch fluoride powders, which tests only an order. Over 17 cases, the energy of an atom's whole removal from one flat face in r²SCAN+rVV10 put 28 of 38 like pairs (74%) in the measured order, where the mark was 75% and chance gives 50%. Those cases rest on seven slabs, and no other ligand or sort of surface was tested. With two or more ligands on the atom, one search alone can miss a far lower form. "], "members": [{"member": "1", "note": "[surface] + Ga(NMe₂)₃ → [Y with 1 NMe₂] + GaF(NMe₂)₂.", "r²SCAN+rVV10": 1.29, "HSE06-D3(BJ)": 1.2, "rev-vdW-DF2": 1.32, "RPBE": 1.69, "ωB97M-V": 1.29}, {"member": "2", "note": "[Y with 1 NMe₂] + Ga(NMe₂)₃ → [Y with 2 NMe₂] + GaF(NMe₂)₂. By a learned potential, the surface with 2 NMe₂ on its Y atom and 2 F fewer is metastable by about 1.0 eV.", "r²SCAN+rVV10": 1.38, "HSE06-D3(BJ)": 1.27, "rev-vdW-DF2": 1.4, "RPBE": 1.87, "ωB97M-V": 1.39}, {"member": "3", "note": "[Y with 2 NMe₂] + Ga(NMe₂)₃ → [Y with 3 NMe₂] + GaF(NMe₂)₂. By a learned potential, the surface with 3 NMe₂ on its Y atom and 3 F fewer is metastable by about 1.3 eV.", "r²SCAN+rVV10": 1.59, "HSE06-D3(BJ)": 1.58, "rev-vdW-DF2": 1.62, "RPBE": 2.2, "ωB97M-V": 1.57}], "agreement": {"margin": 0.03, "all methods but RPBE": {"on_each_member's_sign": {"agree": 3, "disagree": 0}, "on_each_pair's_order": {"agree": 3, "disagree": 0}}, "all methods": {"on_each_member's_sign": {"agree": 3, "disagree": 0}, "on_each_pair's_order": {"agree": 3, "disagree": 0}}, "HSE06-D3(BJ) against r²SCAN+rVV10": {"on_each_member's_sign": {"agree": 3, "disagree": 0}, "on_each_pair's_order": {"agree": 3, "disagree": 0}, "mean_difference": -0.07, "mean_absolute_difference_as_percent_of_the_mean_size": 4.9, "mean_absolute_difference_in_changes_between_members_as_percent_of_their_mean_size": 33.3}, "rev-vdW-DF2 against r²SCAN+rVV10": {"on_each_member's_sign": {"agree": 3, "disagree": 0}, "on_each_pair's_order": {"agree": 3, "disagree": 0}, "mean_difference": 0.0267, "mean_absolute_difference_as_percent_of_the_mean_size": 1.9, "mean_absolute_difference_in_changes_between_members_as_percent_of_their_mean_size": 3.3}, "ωB97M-V against r²SCAN+rVV10": {"on_each_member's_sign": {"agree": 3, "disagree": 0}, "on_each_pair's_order": {"agree": 3, "disagree": 0}, "mean_difference": -0.00333, "mean_absolute_difference_as_percent_of_the_mean_size": 0.7, "mean_absolute_difference_in_changes_between_members_as_percent_of_their_mean_size": 10.0}, "RPBE against r²SCAN+rVV10": {"on_each_member's_sign": {"agree": 3, "disagree": 0}, "on_each_pair's_order": {"agree": 3, "disagree": 0}, "mean_difference": 0.5, "mean_absolute_difference_as_percent_of_the_mean_size": 35.2, "mean_absolute_difference_in_changes_between_members_as_percent_of_their_mean_size": 70.0}}}, {"quantity": "the energy of the whole removal from this site by that reagent, in eV", "methods_and_checks": ["A model of a step in thermal atomic layer etching. Materials and reagents are varied systematically, so this pair needn't be a known or workable etch. Each value is the energy of its equation's right side less the left, so a large positive one is a very unfavourable step. What isn't in square brackets is a gas. Each gas is the one written molecule, though some would condense or form dimers, as those of Al and Ga do strongly. Plane-wave PAW DFT, with no zero-point terms. Learned potentials proposed the structures, r²SCAN+rVV10 converged them, and any other method is a single point on those. RPBE has no dispersion term, so can put a state that dispersion binds, as it does a large adsorbed molecule, far too high. This sort missed our check against the temperatures at which chlorosilanes and TiCl₄ begin to etch fluoride powders, which tests only an order. Over 17 cases, the energy of an atom's whole removal from one flat face in r²SCAN+rVV10 put 28 of 38 like pairs (74%) in the measured order, where the mark was 75% and chance gives 50%. Those cases rest on seven slabs, and no other ligand or sort of surface was tested. With two or more ligands on the atom, one search alone can miss a far lower form. "], "members": [{"member": "1", "note": "[surface] + Ga(NMe₂)₃ → [vacancy] + YF₂(NMe₂) + GaF(NMe₂)₂.", "r²SCAN+rVV10": 9.22, "HSE06-D3(BJ)": 8.95, "rev-vdW-DF2": 8.31, "RPBE": 6.32, "ωB97M-V": 9.56}, {"member": "2", "note": "[surface] + 2 Ga(NMe₂)₃ → [vacancy] + YF(NMe₂)₂ + 2 GaF(NMe₂)₂.", "r²SCAN+rVV10": 9.95, "HSE06-D3(BJ)": 9.67, "rev-vdW-DF2": 9.04, "RPBE": 6.92, "ωB97M-V": 10.35}, {"member": "3", "note": "[surface] + 3 Ga(NMe₂)₃ → [vacancy] + Y(NMe₂)₃ + 3 GaF(NMe₂)₂.", "r²SCAN+rVV10": 10.72, "HSE06-D3(BJ)": 10.45, "rev-vdW-DF2": 9.83, "RPBE": 7.69, "ωB97M-V": 11.17}], "agreement": {"margin": 0.03, "all methods but RPBE": {"on_each_member's_sign": {"agree": 3, "disagree": 0}, "on_each_pair's_order": {"agree": 3, "disagree": 0}}, "all methods": {"on_each_member's_sign": {"agree": 3, "disagree": 0}, "on_each_pair's_order": {"agree": 3, "disagree": 0}}, "HSE06-D3(BJ) against r²SCAN+rVV10": {"on_each_member's_sign": {"agree": 3, "disagree": 0}, "on_each_pair's_order": {"agree": 3, "disagree": 0}, "mean_difference": -0.273, "mean_absolute_difference_as_percent_of_the_mean_size": 2.7, "mean_absolute_difference_in_changes_between_members_as_percent_of_their_mean_size": 0.7}, "rev-vdW-DF2 against r²SCAN+rVV10": {"on_each_member's_sign": {"agree": 3, "disagree": 0}, "on_each_pair's_order": {"agree": 3, "disagree": 0}, "mean_difference": -0.903, "mean_absolute_difference_as_percent_of_the_mean_size": 9.1, "mean_absolute_difference_in_changes_between_members_as_percent_of_their_mean_size": 1.3}, "ωB97M-V against r²SCAN+rVV10": {"on_each_member's_sign": {"agree": 3, "disagree": 0}, "on_each_pair's_order": {"agree": 3, "disagree": 0}, "mean_difference": 0.397, "mean_absolute_difference_as_percent_of_the_mean_size": 4.0, "mean_absolute_difference_in_changes_between_members_as_percent_of_their_mean_size": 7.3}, "RPBE against r²SCAN+rVV10": {"on_each_member's_sign": {"agree": 3, "disagree": 0}, "on_each_pair's_order": {"agree": 3, "disagree": 0}, "mean_difference": -2.99, "mean_absolute_difference_as_percent_of_the_mean_size": 30.0, "mean_absolute_difference_in_changes_between_members_as_percent_of_their_mean_size": 8.7}}}]}